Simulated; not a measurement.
{"material": "P6₃/mmc Pr(0001) on I4/mcm Mo₅Si₃(110)", "family": "joints between two conductors", "design": {"substrate": "Mo5Si3", "film": "Pr", "fit": 1}, "method": "One abrupt interface between two stoichiometric slabs in vacuum, at 0 K, with the film strained to the substrate. Indices are on the axes of each space group's standard setting. Each crystal was relaxed beforehand in r²SCAN+rVV10 in VASP. The learned potential PET-MAD ranked its faces and endings, and with D3 chose the arrangement, and but for magnetic metals and some other magnets set the film's thinning and inner displacements and each slab's far face, which DFT holds as they are. r²SCAN+rVV10 in our DFT code (PAW, 480 eV, dipole correction) relaxed up to 6 Å on each side of the interface, and the same atoms of each slab alone, for up to three pairs of endings. The values are those of the pair with the highest work of separation less the cost of its two cuts, which is the potential's less what the bare slabs gain in DFT.", "check_against_measurements": {"summary": "The works were compared with published values for 30 pairs. The 6 pairs of solid elements, whose values rest on estimated surface energies, were 0.27 J/m² off (root mean square), but the 24 of a metal on a carbide, nitride or boride, mostly measured as liquid drops and then raised by 28% (the median by which the solid metals' calculated surface energies exceed their liquids' measured surface tensions), were 1.3 J/m² too high on average, and their differences hardly beat predicting none (1.15 against 1.26 J/m²). The work functions of 41 faces, nearly all of elements, were 0.31 eV off, and 0.11 eV too low on average. Works between other compounds, and the distance, are unchecked. About a fifth of the library was added after this comparison: most of its magnets, ordered alloys and semimetals, every crystal of over 24 atoms, and those with Pr, Nd or a noble gas.", "properties": {"work of separation": {"bar": "missed, with an error in a change of 1.18 J/m², against a bar of 0.45 and 1.44 for predicting no change", "least_change_taken_as_resolved": "1.45 J/m²"}, "contact potential": {"bar": "missed, with an error in a change of 0.41 eV, against a bar of 0.30 and 0.82 for predicting no change", "least_change_taken_as_resolved": "0.45 eV"}}}, "warnings": ["The 4f electrons of Pr are held in the core, as for a trivalent atom, by pslibrary's PAW files with an added f projector that was set by agreement with VASP.", "Nothing tests how far the two crystals would react in time, or whether this interface could be grown. Other faces, endings or oxygen contents can give very different values."], "caution": "Some of these results are doubtful; see the notes after them.", "substrate": {"formula": "Mo5Si3", "space_group": "I4/mcm", "lattice_lengths_A": [9.634, 9.634, 4.892], "face": "(110)", "cells_in_the_ending": 1, "outer_planes_before_relaxing": "Mo₂Si, Mo₂ at 1.0 Å, Mo₂Si₂ at 2.4 Å", "on_the_relaxed_bare_face": "each element's outermost atom lies at a depth of 0.0 Å for Si and 0.2 Å for Mo", "bare_work_function_eV": 4.56}, "film": {"formula": "Pr", "space_group": "P6_3/mmc", "lattice_lengths_A": [3.727, 3.727, 11.948], "face": "(0001)", "cells_in_the_ending": 1, "outer_planes_before_relaxing": "Pr, Pr at 3.0 Å", "note": "The lattice lengths are the unstrained crystal's, and the bare levels the strained film's.", "bare_work_function_eV": 3.36}, "fit": "11 cells of Pr(0001) on 4 of Mo₅Si₃(110), with [5-4-10] along [001], in 133.3 Å² and 172 atoms; the film is strained by +3.2% and −2.4% in the plane and −0.7% along its normal", "values": {"work_of_separation_J_per_m2": 3.2, "shortest_distance_across_A": 2.9, "contact_potential_eV": -1.2}, "standard_errors": {"work_of_separation_J_per_m2": 0.01, "contact_potential_eV": 0.17, "shortest_distance_across_A": 0.07}, "definitions": {"work_of_separation_J_per_m2": "The energy to part the interface into two relaxed slabs, with the film still strained.", "shortest_distance_across_A": "The shortest distance between an atom of the substrate and one of the film.", "contact_potential_eV": "The film's work function less the substrate's, on the bare faces that join.", "standard_errors": "Rough allowances for tied endings, a field in a slab, charge in r²SCAN's bands or a semimetal's gap on the k-mesh. They aren't statistical, and leave out the method's own error."}, "search": ["the learned potential PET-MAD, with D3's dispersion, relaxed 32 placings of 3 pairs of endings, and has a work of separation of 3.10 J/m² for this one", "Mo₅Si₃ ends, before relaxing and in one cell of its face, in Mo₂Si, Mo₂ at 1.0 Å, Mo₂Si₂ at 2.4 Å", "Pr ends, before relaxing and in one cell of its face, in Pr, Pr at 3.0 Å", "the potential has no spin, and was given La in place of Pr"], "other_endings": ["in the same DFT with Mo₅Si₃ ending in Si, Mo₂Si at 1.0 Å, Mo₂ at 2.0 Å (the cut goes through a plane of Si₂, and leaves it partly filled, with Si), which ranks 0.12 J/m² behind: contact potential −1.53 eV and work of separation 3.18 J/m², with a bare work function of 4.89 eV for Mo₅Si₃ and Pr–Si nearest across (its joined cell's furthest atom, of Pr, moved 2.27 Å; less sure, for a rearranged joined cell and a rearranged bare slab)", "in the same DFT with Mo₅Si₃ ending in Si₂, Mo₂Si at 1.0 Å, Mo₂ at 2.0 Å, which ranks 0.28 J/m² behind: contact potential −1.53 eV and work of separation 2.90 J/m², with a bare work function of 4.89 eV for Mo₅Si₃ and Pr–Si nearest across (its joined cell's furthest atom, of Pr, moved 0.94 Å; less sure, for a rearranged bare slab)", "another pair of endings ties with the first, in this ranking or in the potential's alone, so its values could have come first"], "bonding": "shortest distance across 2.90 Å (Pr–Mo, the film's atom first); contacts within 1.17 times their covalent radii and 0.7 Å of both atoms' shortest: Pr–Mo 21.8 per nm² at 2.90–3.70 Å, Pr–Si 9.0 per nm² at 2.95–3.60 Å", "structure": {"cell_A": [[-9.784, 0.0, 0.0], [0.0, -13.624, 0.0], [0.0, 0.0, 38.4]], "symbols": "Si Si Mo Mo Si Mo Mo Mo Mo Si Si Mo Mo Si Mo Mo Si Si Mo Mo Si Mo Mo Mo Mo Si Si Mo Mo Si Mo Mo Si Si Mo Mo Si Mo Mo Mo Mo Si Si Mo Mo Si Mo Mo Si Si Mo Mo Si Mo Mo Mo Mo Si Si Mo Mo Si Mo Mo Si Si Mo Mo Si Mo Mo Mo Mo Si Si Mo Mo Si Mo Mo Si Si Mo Mo Si Mo Mo Mo Mo Si Si Mo Mo Si Mo Mo Si Si Mo Mo Si Mo Mo Mo Mo Si Si Mo Mo Si Mo Mo Si Si Mo Mo Si Mo Mo Mo Mo Si Si Mo Mo Si Mo Mo Pr Pr Pr Pr Pr Pr Pr Pr Pr Pr Pr Pr Pr Pr Pr Pr Pr Pr Pr Pr Pr Pr Pr Pr Pr Pr Pr Pr Pr Pr Pr Pr Pr Pr Pr Pr Pr Pr Pr Pr Pr Pr Pr Pr", "substrate_atoms": 128, "positions_from_the_learned_potential_A": [[-1.23, -13.62, 7.47], [-3.67, -13.62, 7.48], [-4.89, -2.06, 8.51], [-4.89, -4.75, 8.51], [-2.44, -3.4, 8.49], [-2.45, -5.78, 9.48], [-2.45, -1.03, 9.49], [-3.67, -3.41, 10.88], [-6.12, -3.4, 10.88], [-4.89, -1.11, 10.87], [-4.9, -5.7, 10.87], [-2.44, -1.0, 12.23], [-2.45, -5.81, 12.23], [-2.45, -3.41, 13.14], [-4.89, -4.76, 13.26], [-4.89, -2.05, 13.26], [-3.67, 0.0, 14.27], [-1.22, 0.0, 14.27], [-2.45, -2.05, 15.26], [-2.44, -4.76, 15.26], [-4.88, -3.4, 15.35], [-4.89, -5.79, 16.3], [-4.89, -1.01, 16.31], [-6.11, -3.41, 17.61], [-3.68, -3.41, 17.63], [-2.4, -1.13, 17.64], [-2.49, -5.69, 17.63], [-4.92, -0.97, 18.91], [-4.86, -5.84, 19.13], [-4.97, -3.34, 19.97], [-2.43, -4.7, 19.93], [-2.48, -2.12, 19.94], [-8.56, -6.81, 7.47], [-1.23, -6.81, 7.48], [-2.45, -8.87, 8.51], [-2.44, -11.56, 8.51], [-9.78, -10.22, 8.49], [-0.0, -12.59, 9.48], [-9.78, -7.85, 9.49], [-1.22, -10.22, 10.88], [-3.67, -10.22, 10.88], [-2.44, -7.92, 10.87], [-2.45, -12.52, 10.87], [-9.78, -7.81, 12.23], [-9.78, -12.62, 12.23], [-9.78, -10.22, 13.14], [-2.45, -11.58, 13.26], [-2.45, -8.86, 13.26], [-1.22, -6.81, 14.27], [-8.56, -6.81, 14.27], [-9.78, -8.87, 15.25], [-9.78, -11.58, 15.27], [-2.44, -10.22, 15.37], [-2.46, -12.62, 16.32], [-2.43, -7.82, 16.31], [-3.66, -10.18, 17.65], [-1.24, -10.26, 17.65], [-9.78, -7.98, 17.62], [-0.0, -12.56, 17.63], [-2.38, -7.8, 18.99], [-2.51, -12.64, 18.99], [-2.44, -10.22, 20.12], [-9.78, -11.55, 19.89], [-9.77, -8.85, 19.94], [-6.12, -13.62, 7.47], [-8.57, -13.62, 7.48], [-0.0, -2.06, 8.51], [-9.78, -4.75, 8.51], [-7.34, -3.4, 8.49], [-7.34, -5.78, 9.48], [-7.34, -1.03, 9.49], [-8.56, -3.41, 10.88], [-1.23, -3.4, 10.88], [-9.78, -1.11, 10.87], [-0.0, -5.7, 10.87], [-7.34, -1.0, 12.23], [-7.34, -5.81, 12.23], [-7.34, -3.41, 13.14], [-0.0, -4.76, 13.26], [-9.78, -2.05, 13.26], [-8.56, 0.0, 14.27], [-6.12, 0.0, 14.27], [-7.34, -2.05, 15.25], [-7.34, -4.76, 15.25], [-0.01, -3.41, 15.36], [-9.78, -5.81, 16.31], [-0.0, -1.02, 16.31], [-1.21, -3.41, 17.64], [-8.57, -3.41, 17.62], [-7.39, -1.13, 17.63], [-7.28, -5.69, 17.64], [-0.02, -0.98, 19.13], [-9.76, -5.84, 18.91], [-9.71, -3.47, 20.0], [-7.27, -4.77, 19.92], [-7.39, -2.06, 19.91], [-3.67, -6.81, 7.47], [-6.12, -6.81, 7.48], [-7.34, -8.87, 8.51], [-7.34, -11.56, 8.51], [-4.89, -10.22, 8.49], [-4.89, -12.59, 9.48], [-4.89, -7.85, 9.49], [-6.12, -10.22, 10.88], [-8.57, -10.22, 10.88], [-7.34, -7.92, 10.87], [-7.34, -12.52, 10.87], [-4.89, -7.81, 12.23], [-4.89, -12.62, 12.23], [-4.89, -10.22, 13.14], [-7.34, -11.58, 13.26], [-7.34, -8.86, 13.26], [-6.12, -6.81, 14.27], [-3.67, -6.81, 14.27], [-4.89, -8.86, 15.27], [-4.89, -11.57, 15.26], [-7.34, -10.22, 15.37], [-7.32, -12.62, 16.32], [-7.35, -7.82, 16.32], [-8.55, -10.26, 17.65], [-6.13, -10.18, 17.66], [-4.89, -7.88, 17.63], [-4.9, -12.45, 17.62], [-7.39, -7.8, 18.99], [-7.29, -12.64, 18.99], [-7.33, -10.23, 20.15], [-4.9, -11.58, 19.94], [-4.88, -8.87, 19.89], [-0.03, -4.05, 30.93], [-7.74, -3.62, 28.16], [-7.68, -5.81, 24.97], [-7.41, -3.31, 22.64], [-2.7, -6.52, 30.93], [-0.63, -6.1, 28.16], [-0.67, -7.84, 25.16], [-0.05, -6.07, 21.77], [-6.26, -5.28, 30.93], [-4.18, -4.86, 28.16], [-4.34, -7.27, 25.14], [-4.11, -4.7, 22.45], [-1.81, -10.24, 30.93], [-9.52, -9.82, 28.16], [-9.63, -12.26, 25.19], [-9.64, -9.95, 22.57], [-5.37, -9.0, 30.93], [-3.29, -8.58, 28.16], [-2.97, -10.56, 25.34], [-2.86, -7.64, 21.9], [-8.93, -7.76, 30.93], [-6.85, -7.34, 28.16], [-6.95, -9.5, 25.32], [-6.79, -7.47, 21.87], [-0.92, -0.33, 30.93], [-8.63, -13.53, 28.16], [-8.76, -1.76, 25.25], [-7.9, -12.95, 21.9], [-4.48, -12.72, 30.93], [-2.41, -12.29, 28.16], [-2.8, -0.64, 25.13], [-1.93, -12.8, 21.89], [-8.04, -11.48, 30.93], [-5.96, -11.06, 28.16], [-5.88, -13.22, 25.08], [-4.94, -10.49, 22.54], [-3.59, -2.81, 30.93], [-1.52, -2.39, 28.16], [-1.41, -4.71, 25.07], [-1.08, -2.3, 22.5], [-7.15, -1.57, 30.93], [-5.07, -1.15, 28.16], [-4.98, -3.17, 25.24], [-4.83, -0.8, 21.8]], "relaxed_positions_A": [[-1.23, -13.62, 7.47], [-3.67, -13.62, 7.48], [-4.89, -2.06, 8.51], [-4.89, -4.75, 8.51], [-2.44, -3.4, 8.49], [-2.45, -5.78, 9.48], [-2.45, -1.03, 9.49], [-3.67, -3.41, 10.88], [-6.12, -3.4, 10.88], [-4.89, -1.11, 10.87], [-4.9, -5.7, 10.87], [-2.44, -1.0, 12.23], [-2.45, -5.81, 12.23], [-2.45, -3.41, 13.14], [-4.89, -4.76, 13.26], [-4.89, -2.05, 13.26], [-3.67, 0.0, 14.27], [-1.22, 0.0, 14.27], [-2.45, -2.04, 15.27], [-2.44, -4.77, 15.27], [-4.89, -3.41, 15.38], [-4.89, -5.81, 16.33], [-4.89, -0.99, 16.34], [-6.09, -3.41, 17.65], [-3.69, -3.4, 17.66], [-2.39, -1.15, 17.64], [-2.5, -5.66, 17.65], [-4.91, -0.95, 18.91], [-4.88, -5.88, 19.17], [-4.98, -3.33, 20.02], [-2.41, -4.7, 19.94], [-2.47, -2.12, 19.93], [-8.56, -6.81, 7.47], [-1.23, -6.81, 7.48], [-2.45, -8.87, 8.51], [-2.44, -11.56, 8.51], [-9.78, -10.22, 8.49], [-0.0, -12.59, 9.48], [-9.78, -7.85, 9.49], [-1.22, -10.22, 10.88], [-3.67, -10.22, 10.88], [-2.44, -7.92, 10.87], [-2.45, -12.52, 10.87], [-9.78, -7.81, 12.23], [-9.78, -12.62, 12.23], [-9.78, -10.22, 13.14], [-2.45, -11.58, 13.26], [-2.45, -8.86, 13.26], [-1.22, -6.81, 14.27], [-8.56, -6.81, 14.27], [-9.78, -8.87, 15.26], [-9.78, -11.58, 15.27], [-2.45, -10.22, 15.38], [-2.46, -12.63, 16.34], [-2.43, -7.8, 16.35], [-3.65, -10.18, 17.67], [-1.25, -10.26, 17.67], [-9.79, -8.0, 17.63], [0.01, -12.55, 17.62], [-2.4, -7.8, 18.96], [-2.49, -12.65, 18.97], [-2.47, -10.22, 20.09], [-9.78, -11.53, 19.86], [-9.79, -8.87, 19.94], [-6.12, -13.62, 7.47], [-8.57, -13.62, 7.48], [-0.0, -2.06, 8.51], [-9.78, -4.75, 8.51], [-7.34, -3.4, 8.49], [-7.34, -5.78, 9.48], [-7.34, -1.03, 9.49], [-8.56, -3.41, 10.88], [-1.23, -3.4, 10.88], [-9.78, -1.11, 10.87], [-0.0, -5.7, 10.87], [-7.34, -1.0, 12.23], [-7.34, -5.81, 12.23], [-7.34, -3.41, 13.14], [0.0, -4.76, 13.26], [-9.78, -2.05, 13.26], [-8.56, 0.0, 14.27], [-6.12, 0.0, 14.27], [-7.33, -2.05, 15.26], [-7.35, -4.77, 15.26], [-0.01, -3.41, 15.38], [-9.79, -5.83, 16.35], [0.0, -1.01, 16.33], [-1.2, -3.42, 17.68], [-8.59, -3.42, 17.66], [-7.39, -1.15, 17.63], [-7.28, -5.66, 17.63], [-0.02, -0.94, 19.16], [-9.76, -5.85, 18.93], [-9.7, -3.45, 20.06], [-7.29, -4.78, 19.91], [-7.37, -2.02, 19.91], [-3.67, -6.81, 7.47], [-6.12, -6.81, 7.48], [-7.34, -8.87, 8.51], [-7.34, -11.56, 8.51], [-4.89, -10.22, 8.49], [-4.89, -12.59, 9.48], [-4.89, -7.85, 9.49], [-6.12, -10.22, 10.88], [-8.57, -10.22, 10.88], [-7.34, -7.92, 10.87], [-7.34, -12.52, 10.87], [-4.89, -7.81, 12.23], [-4.89, -12.62, 12.23], [-4.89, -10.22, 13.14], [-7.34, -11.58, 13.26], [-7.34, -8.86, 13.26], [-6.12, -6.81, 14.27], [-3.67, -6.81, 14.27], [-4.89, -8.86, 15.26], [-4.89, -11.57, 15.26], [-7.34, -10.22, 15.39], [-7.33, -12.64, 16.34], [-7.35, -7.8, 16.34], [-8.53, -10.25, 17.69], [-6.14, -10.19, 17.69], [-4.9, -7.9, 17.62], [-4.88, -12.44, 17.61], [-7.39, -7.79, 18.96], [-7.29, -12.65, 18.96], [-7.32, -10.21, 20.17], [-4.89, -11.58, 19.92], [-4.88, -8.84, 19.89], [0.46, -4.0, 31.14], [-7.25, -3.58, 28.37], [-7.68, -5.73, 25.21], [-7.41, -3.17, 22.66], [-2.21, -6.48, 31.14], [-0.13, -6.06, 28.37], [-0.68, -8.0, 25.44], [-0.12, -5.92, 21.96], [-5.76, -5.24, 31.14], [-3.69, -4.82, 28.37], [-4.27, -7.0, 25.4], [-4.15, -4.72, 22.49], [-1.32, -10.19, 31.14], [-9.03, -9.77, 28.37], [-9.51, -11.99, 25.34], [-9.5, -9.73, 22.72], [-4.87, -8.96, 31.14], [-2.8, -8.53, 28.37], [-3.14, -10.58, 25.41], [-2.83, -7.85, 22.0], [-8.43, -7.72, 31.14], [-6.36, -7.3, 28.37], [-6.87, -9.4, 25.4], [-6.78, -7.43, 21.9], [-0.43, -0.29, 31.14], [-8.14, -13.49, 28.37], [-8.67, -1.85, 25.47], [-7.93, -12.98, 21.93], [-3.98, -12.67, 31.14], [-1.91, -12.25, 28.37], [-2.49, -0.66, 25.38], [-1.92, -12.6, 22.01], [-7.54, -11.43, 31.14], [-5.47, -11.01, 28.37], [-5.96, -13.13, 25.34], [-5.16, -10.62, 22.64], [-3.1, -2.76, 31.14], [-1.02, -2.34, 28.37], [-1.51, -4.5, 25.35], [-1.14, -2.38, 22.6], [-6.65, -1.52, 31.14], [-4.58, -1.1, 28.37], [-5.03, -3.11, 25.4], [-4.76, -0.87, 21.95]], "largest_force_eV_per_A": 0.065}, "notes_on_the_results": {"warnings": ["Alone, the slab of Pr has rearranged, moving an atom of Pr by 1.8 Å. Its bare levels are that slab's, and the work is measured against it."]}, "run_times": ["structure search with the learned potential PET-MAD and D3 (172 atoms): 318 s on 16 vCPUs (Intel Xeon).", "r²SCAN+rVV10 relaxation of a slab in our DFT code, 7 runs (128 to 172 atoms): 225 to 3,817 s each on 16 vCPUs (Intel Xeon).", "r²SCAN+rVV10 single point of a slab in our DFT code, 3 runs (172 atoms): 327 to 531 s each on 60 vCPUs (Intel Xeon).", "r²SCAN+rVV10 single point of a slab in our DFT code, 3 runs (128 atoms): 145 to 221 s each on 16 vCPUs (Intel Xeon).", "r²SCAN+rVV10 relaxation of a slab in our DFT code (44 atoms): 892 s on 16 vCPUs (Intel Xeon).", "r²SCAN+rVV10 single point of a slab in our DFT code (44 atoms): 504 s on 16 vCPUs (Intel Xeon)."]}